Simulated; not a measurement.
{"formula": "YSc2PuO8", "space_group": "Cmmm", "property": "relaxed structure and formation energy", "method": {"name": "r²SCAN", "program": "dft", "known_error": "On compounds of Pa to Cm in our tests, with or without rVV10, it missed over 50 measured formation enthalpies by 0.07 to 0.08 eV per atom and 147 volumes by 2.2% on average."}, "notes": ["A learned potential took the relaxation's first steps, and DFT finished it. No distortion of lower symmetry was looked for, except any that an order of spins or orbitals brings, so the crystal may be unstable against one.", "The values with spin–orbit coupling rest on a further run, with no atom moved and the spins started along c. All the others leave it out. With Pa to Cm we haven't tested the coupling's effect on the formation energy against measurement, and it can differ much between functionals and between programs.", "The hull is built from a list of measured and predicted phases of these elements, in the same method. Most of those were relaxed by a learned potential and then loosely by DFT, which in a few left the potential's cell as it was.", "In our tests the cohesive energies of 22 transition metals missed by 0.4 eV per atom on average, and a compound carries its elements' errors in proportion.", "In our tests the cohesive energies of Th to Cm missed by up to 1 eV per atom.", "The density takes Pu's mass number as 244.", "A label such as O1 counts that element's sites, in the structure's order.", "Our list of phases has no other structure of this formula, so none was compared.", "A partly filled 5f shell has several states in r²SCAN, and a calculation can end in one that is up to 0.1 eV per atom above the lowest, with another gap and another ranking of the magnetic orders.", "The moments on plutonium are the spins alone, without the orbital moment, which opposes the spin and is usually as large or larger. The real moments on plutonium, and their order, may be quite different, or they may vanish.", "Plutonium has no stable isotope, so this crystal is radioactive.", "Its gap is called direct or indirect in the zone of the magnetic cell, which is twice as large as the crystal's primitive cell and folds its bands. r²SCAN puts the filled 5f levels of plutonium too high and the empty ones too low, so the real gap may be much wider than r²SCAN's, as it was by 1.5 to 2 eV in our tests of three dioxides.", "With spin–orbit coupling a gap in r²SCAN is usually too narrow, so it needn't be nearer the real one than the gap without.", "r²SCAN can choose the wrong magnetic order, or give one to a crystal that really has none."], "structure": {"cell": {"a": 6.874, "b": 6.875, "c": 6.722}, "sites": [["Y", "2a", 0, 0, 0], ["Sc", "4l", 0, 0.5, 0.2328], ["Pu", "2d", 0, 0, 0.5], ["O", "4i", 0, 0.317, 0], ["O", "4j", 0, 0.2865, 0.5], ["O", "8o", 0.1949, 0, 0.2754]], "relaxed_in": "r²SCAN", "before_relaxation": {"source": "a calculated one from the Alexandria database", "space_group": "Cmmm", "cell": {"a": 6.944, "b": 6.957, "c": 6.768}, "sites": [["Y", "2a", 0, 0, 0], ["Sc", "4l", 0, 0.5, 0.2319], ["Pu", "2d", 0, 0, 0.5], ["O", "4i", 0, 0.3174, 0], ["O", "4j", 0, 0.2855, 0.5], ["O", "8o", 0.1952, 0, 0.2748]]}}, "values": {"formation_energy_eV_per_atom": -3.252, "energy_above_hull_meV_per_atom": 117, "cohesive_energy_eV_per_atom": 6.43, "band_gap_eV": 1.66, "gap_is_direct": false, "least_direct_gap_eV": 1.69, "density_g_per_cm3": 5.76, "volume_Å3_per_atom": 13.24, "magnetic_order": "antiferromagnetic", "kind_of_order_is_decided_in_this_method": true, "net_moment_μB_per_formula_unit": 0.0, "formation_energy_with_spin_orbit_eV_per_atom": -3.306, "band_gap_with_spin_orbit_eV": 1.39, "dimensions_of_bonding": 3, "is_polar": false, "nearest_neighbours_Å": {"Pu–O": 1.97, "Sc–O": 2.01, "Y–O": 2.18}, "neighbours": {"Y": "6 O (2 at 2.18 and 4 at 2.28 Å) [YO₆ octahedron, angles 72 to 108°]", "Sc": "6 O (2 at 2.01, 2 at 2.12 and 2 at 2.32 Å) [ScO₆ octahedron, uneven bonds, angles 78 to 102°]", "Pu": "6 O (2 at 1.97 and 4 at 2.02 Å) [PuO₆ octahedron, angles 83 to 97°]", "O1": "2 Sc at 2.01 Å and 1 Y at 2.18 Å", "O2": "1 Pu at 1.97 Å and 2 Sc at 2.32 Å", "O3": "1 Pu at 2.02 Å, 1 Sc at 2.12 Å and 1 Y at 2.28 Å"}, "shortest_distances_of_other_pairs_Å": {"Sc–Sc": 3.13, "Y–Pu": 3.36, "Y–Sc": 3.78, "Sc–Pu": 3.88}, "lowest_mixture_of_other_formulas": [{"formula": "YPuO4", "space_group": "R-3m", "share_of_atoms": 0.5, "formation_energy_eV_per_atom": -3.519, "structure_is_from": "OQMD"}, {"formula": "Sc2O3", "space_group": "Ia-3", "share_of_atoms": 0.417, "formation_energy_eV_per_atom": -3.857, "structure_is_from": "the Materials Project"}, {"formula": "O2", "space_group": "C2/m", "share_of_atoms": 0.083, "formation_energy_eV_per_atom": -0.028, "structure_is_from": "the Materials Project"}], "energy_above_that_mixture_meV_per_atom": 117}, "notes_on_the_results": {"notes": ["Through its 6 O, Y shares edges with 2 Pu, and corners with 8 Sc. Through its 6 O, Sc shares edges with 2 Sc, and corners with 4 Y and 4 Pu. Through its 6 O, Pu shares edges with 2 Y, and corners with 8 Sc.", "The formation energy is relative to hcp Y (ferromagnetic in r²SCAN, unlike the real metal; the moments lower that metal by about 40 meV per Y atom), hcp Sc (ferromagnetic in r²SCAN, unlike the real metal; the moments lower that metal by about 40 meV per Sc atom), distorted δ-Pu (not its usual form, antiferromagnetic in r²SCAN, unlike the real metal) and O₂ molecules."]}, "run_times": {"relaxation_and_ground_state": ["The learned potential PET-OMat, first guess at the structure, which DFT may not use (12 atoms): 9 s on 4 vCPUs (AMD EPYC).", "r²SCAN single point, 9 runs: from 3 s (12 atoms, 32 k-points, light settings) to 38 s (12 atoms, 72 k-points, spin-polarised) on 4 vCPUs, summing to 2.8 min.", "r²SCAN single point, 7 runs (spin-polarised): from 11 s (24 atoms, 16 k-points, light settings) to 34 s (24 atoms, 128 k-points) on 16 vCPUs (Intel Xeon), summing to 2.4 min.", "r²SCAN relaxation (12 atoms, 72 k-points, spin-polarised, 7 steps): 33 s on 16 vCPUs (Intel Xeon).", "r²SCAN single point with band energies, 3 runs (24 atoms, spin-polarised): from 22 s (16 k-points, bands at 14 k-points) to 34 s (128 k-points, bands at 93 k-points) on 16 vCPUs, summing to 88 s.", "r²SCAN+SOC single point with band energies, 2 runs (24 atoms, 16 k-points): 3.5 min (bands at 14 k-points) and 15 min (with a search for the band edges over many further k-points) on 16 vCPUs.", "Together these used 6.3 vCPU-hours."]}}